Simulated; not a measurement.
{"formula": "EuSbO4", "space_group": "P2_1/c", "property": "Mössbauer parameters", "of": {"nucleus": "151Eu"}, "method": {"name": "r²SCAN", "program": "dft", "known_error": "In our tests its isomer shifts missed 26 measured ones by 1.3 mm/s on average, of a range of 14."}, "notes": ["The parameters are for atoms at rest. Velocities are for the γ ray of 21.54 keV. The coupling is eQVzz, for the ground level's tabulated quadrupole moment Q of +903 mb (Stone, IAEA, INDC(NDS)-0833, 2021).", "The isomer shift is against EuF₃, from the density at the nucleus by a straight line that is fitted to the measured shifts of 26 sites. It spreads the shifts of Eu(II) about half as widely again as they are measured. For Eu(III) it has held only in oxides and a fluoride. Beside Cl and Br, r²SCAN left that ion partly divalent, and its shift 4 mm/s too low. We haven't compared this nucleus's calculated couplings with measured ones.", "Spin–orbit coupling is left out, which can move the gradients at and beside Eu and Sb. In our tests it moved some heavy elements' by next to nothing, and Bi's in Bi₂Se₃ by over half.", "The gradients are those of the magnetic state, whose order, uneven filling of the orbitals or slight distortion can give a site a gradient or an asymmetry that the structure's symmetry forbids.", "The line was fitted to shifts from −13.6 to +0.8 mm/s, so one outside that range may be further off.", "The remaining notes are on the crystal's structure and ground state.", "r²SCAN puts Eu's filled 4f levels too high, which narrows the gap of a compound of divalent Eu or closes it, and its volume can be 5% too small. It also binds trivalent Eu too weakly, by about 0.6 eV for each Eu atom beyond its usual error, in our test against measurement.", "Beside the open 4f shell of trivalent Ce, Eu or Yb, the gap in r²SCAN usually opens at the 4f levels, and was 4 to 8 times too narrow in our tests on five oxides.", "r²SCAN can choose the wrong magnetic order, or give one to a crystal that really has none."], "caution": "The crystal's structure or ground state is in some doubt; see the notes after the results.", "values": {"sites": {"Eu": {"isomer_shift_mm_per_s": 1.3, "quadrupole_coupling_mm_per_s": null}}}, "structure": {"cell": {"a": 7.652, "b": 5.416, "c": 7.578, "beta": 99.72}, "sites": [["Eu", "4e", 0.1444, 0.228, 0.3958], ["Sb", "4e", 0.3371, 0.7316, 0.1959], ["O", "4e", 0.12, 0.519, 0.1708], ["O", "4e", 0.1683, 0.5006, 0.6274], ["O", "4e", 0.331, 0.6334, 0.9418], ["O", "4e", 0.4393, 0.0878, 0.8036]], "relaxed_in": "r²SCAN", "starting_structure": "a calculated one from the Materials Project"}, "ground_state": {"method": "r²SCAN", "program": "dft", "energy_above_hull_meV_per_atom": 0, "magnetic_order": "ferromagnetic", "kind_of_order_is_decided_in_this_method": false}, "notes_on_the_results": {"notes": ["At Eu the calculation gives a quadrupole coupling eQVzz of +16.77 mm/s, from Vzz = +13.3 at 90° to its shortest bond (to O) and η = 0.49, with Vzz in 10²¹ V/m².", "No quadrupole coupling is given as a value, since the f shell isn't half full, and this calculation can't be relied on for which of its orbitals are filled.", "No hyperfine field is given, since in our tests at Eu and Gd its contact part was 3 to 8 times the whole measured field.", "The remaining notes are on the crystal's structure and ground state.", "Its Eu has a moment of about 6 μB, which marks it as trivalent, or nearly so. The real trivalent ion has no moment in its ground state, since its orbital moment, which is left out here, cancels its spin. r²SCAN also puts its one empty majority-spin 4f level at or just above the Fermi level, which closes any real gap or makes it far too narrow.", "The magnetic order is undecided, since the lowest states are too close to rank with confidence."]}, "run_times": {"this_property": ["r²SCAN single point with electric field gradients (24 atoms, 128 k-points, spin-polarised): 87 s on 16 vCPUs (AMD EPYC)."]}}